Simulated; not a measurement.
{"formula": "La2Mg4CoRh", "space_group": "Amm2", "property": "magnetocrystalline anisotropy and orbital moments", "method": {"name": "r²SCAN with spin–orbit coupling, in the projected form, by second variation, summed by tetrahedra", "program": "dft", "known_error": "On 20 ferromagnetic metals in our tests, given their measured structures and orders, it had the measured easy direction for 16 and the anisotropy constant within a factor of two for 10, but another order can reverse its sign. r²SCAN has no unique form for spins that can tilt. On 60 random magnets with small cells, in the DFT code but with smearing, older PAW data and coarser k-meshes, the spin–orbit part in its multicollinear form, which we trust less, differed from the projected form's by a median of 21%, and had the other sign for 6. In the projected form, second variation came within 10% of self-consistent runs for 56 of the 58 of those that had both."}, "notes": ["These values belong to the calculated collinear order, which may well not be the real one, and another order would have others.", "The anisotropy is for 0 K, and includes the dipolar energy. We haven't tested the orbital moments against measurements.", "An element's sites are numbered as they come in the structure.", "The remaining notes are on the crystal's structure and ground state.", "r²SCAN puts the magnetic metals Cr, Fe and Co too low in energy beside many of their compounds, so one that has been made can seem unstable, most of all where that element is among its competing phases.", "r²SCAN can give a metal moments that are too large, or that the real one lacks, and can choose the wrong order."], "caution": "Some of these results are doubtful; see the notes after them.", "values": {"anisotropy_constant_MJ_per_m3": 0.11, "anisotropy_energy_meV_per_magnetic_atom": 0.13, "easy_axis": "b", "direction_is_clear_of_the_k_point_error": false, "spin_magnetisation_T": 0.09, "orbital_moments_μB": {"spins along b": {"La1": -0.012, "Co": 0.079, "Rh": 0.005}, "spins along a": {"La1": -0.009, "Co": 0.077, "Rh": 0.005}}}, "structure": {"cell": {"a": 8.625, "b": 4.142, "c": 10.355}, "sites": [["La", "2a", 0, 0, 0], ["La", "2b", 0.5, 0, 0.1246], ["Mg", "4c", 0.1969, 0, 0.7171], ["Mg", "4c", 0.3071, 0, 0.4049], ["Co", "2a", 0, 0, 0.2857], ["Rh", "2b", 0.5, 0, 0.8333]], "relaxed_in": "r²SCAN", "starting_structure": "a calculated one from the Open Quantum Materials Database"}, "ground_state": {"method": "r²SCAN", "program": "dft", "energy_above_hull_meV_per_atom": 64, "magnetic_order": "ferromagnetic", "kind_of_order_is_decided_in_this_method": false}, "notes_on_the_results": {"notes": ["Spin–orbit coupling is added to the collinear state by second variation. In r²SCAN the spin moments within atomic spheres are La1 −0.08, Co 1.66 μB.", "The easiest direction comes out as b. Spins along a cost 0.132 meV per magnetic atom more, and along c, the hardest, 0.134. The barrier between the first two is K = 0.114 MJ/m³, to within about 0.065 from the k-points and how they are summed. K is too near its error, so which direction is easier isn't settled.", "In meV per magnetic atom, the energy along a less that along b is made of +0.090 from spin–orbit coupling in second variation with smearing, +0.038 from removing the smearing and +0.004 from the dipolar fields between the atoms (without a sample's shape). Half the change in each element's spin–orbit energy is La +0.032, Mg +0.001, Co +0.062, Rh −0.006. That splits what two elements cause together equally between them, and would add up to the first part if second order were exact.", "Orbital moments are means over a site's atoms, projected on orthogonalised (Löwdin) atomic orbitals, in second variation, and positive where parallel to the atom's spin.", "The anisotropy field 2|K|/M would be 3.03 T and the hardness 4.00, but no field, magnetic hardness or energy product is given as a value, since K's sign isn't settled.", "The dipolar part is summed over the spin density of the run without spin–orbit coupling. It leaves out each atom's field on itself, taking an atom to be all the points that lie nearest to it. With touching spheres as the atoms, it would be +0.003 meV per magnetic atom, in place of +0.004.", "In its projected form, r²SCAN sees the spin density only along the direction that is being tested, so a tilt of the spins away from that direction has no exchange field.", "The finest k-mesh has 8,100 points. The directions' energies are summed on it by tetrahedra, which have no smearing but converge more slowly with the k-mesh. The density, the spin and orbital moments and the elements' shares have a Gaussian smearing of 0.1 eV. The PAW data and the cutoff, of 561 eV, are the defaults of the DFT code.", "The remaining notes are on the crystal's structure and ground state.", "The magnetic order is undecided, since the lowest states are too close to rank with confidence."]}, "run_times": {"this_property": ["r²SCAN single point (8 atoms, 300 k-points, spin-polarised): 70 s on 4 vCPUs (Intel Xeon).", "NumPy and SciPy, dipolar sum over the spin density: 4 s on 4 vCPUs (Intel Xeon).", "r²SCAN single point with force-theorem magnetic anisotropy, continued from the converged state, 2 runs (8 atoms, 300 k-points, spin-polarised): 9.2 min (2,400-point k-mesh for the non-self-consistent bands) and 23 min (8,100-point k-mesh for the non-self-consistent bands) on 4 vCPUs (Intel Xeon).", "Together these used 2.2 vCPU-hours."]}}